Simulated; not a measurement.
{"formula": "ZrFeRuSn", "space_group": "F-43m", "property": "magnetic moments under pressure", "method": {"name": "r²SCAN, from cells of slightly less and more volume with the shape and atoms relaxed, at 0 K", "program": "dft", "known_error": "In our tests of r²SCAN on three strongly magnetic metals, the net moment's fall with pressure was within 12% of the measured one in two of them, but three times too small in YFe₂, and in 29 crystals whose d ln m/d ln V was 1 or more, another meta-GGA found no magnetic order in half, and typically differed by a factor of two in the rest."}, "notes": ["The values leave out spin–orbit coupling.", "The remaining notes are on the crystal's structure and ground state.", "r²SCAN puts the magnetic metals Cr, Fe and Co too low in energy beside many of their compounds, so one that has been made can seem unstable, most of all where that element is among its competing phases.", "r²SCAN can give a metal moments that are too large, or that the real one lacks, and can choose the wrong order."], "caution": "Some of these results are doubtful; see the notes after them.", "values": {"log_moment_slope_with_log_volume": 1.92, "hydrostatic_bulk_modulus_GPa": 150}, "structure": {"cell": {"a": 6.415}, "sites": [["Zr", "4a", 0, 0, 0], ["Fe", "4c", 0.25, 0.25, 0.25], ["Ru", "4d", 0.75, 0.75, 0.75], ["Sn", "4b", 0.5, 0.5, 0.5]], "relaxed_in": "r²SCAN", "starting_structure": "a calculated one from the Open Quantum Materials Database"}, "ground_state": {"method": "r²SCAN", "program": "dft", "energy_above_hull_meV_per_atom": 159, "magnetic_order": "antiferromagnetic"}, "notes_on_the_results": {"notes": ["With 2% less and more volume (steps of 0.02 in ln V), and the shape and atoms relaxed, in the same magnetic order, the pressure changes by +3.09 and −2.93 GPa, which is a bulk modulus of 150 GPa.", "The integral of the spin density's size, which is 0.81 μB per atom, changes by −4.26% when squeezed and by +3.41% when stretched, so d ln m/d ln V is 1.92.", "Its elastic constants didn't settle whether the structure is mechanically stable, and these results are for it with its symmetry kept.", "The remaining notes are on the crystal's structure and ground state.", "In its magnetic order, a distortion strains the crystal by up to 1.2%, which is averaged out in the structure that is given."]}, "run_times": {"this_property": ["r²SCAN relaxation in a fixed cell, 7 runs (8 atoms, 640 k-points, spin-polarised, 1 step): 28 to 36 s each on 16 vCPUs (AMD EPYC), summing to 3.7 min."]}}